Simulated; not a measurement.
{"formula": "AgSbO3", "space_group": "Fd-3m", "property": "relaxed structure and formation energy", "method": {"name": "r²SCAN", "program": "our DFT code", "known_error": "On oxides and halides in our tests, it missed measured formation enthalpies by 0.07 eV per atom and volumes by 1% on average. Its competing phases and elements may have used one too. Put on one zero, their energies agreed within 0.13 meV per atom in nine of ten, but about one magnetic run in fifty ended in another state."}, "notes": ["A learned potential took the relaxation's first steps, and DFT finished it. No distortion of lower symmetry was looked for, except any that an order of spins or orbitals brings, so the crystal may be unstable against one.", "The values with spin–orbit coupling rest on a further run, with no atom moved. All the others leave it out. In our tests on six compounds, our DFT code and VASP differed by 0.01 eV per atom on average in the coupling's effect on the formation energy.", "The hull is built from a list of measured and predicted phases of these elements, in the same method. Most of those were relaxed by a learned potential and then loosely by DFT, which in a few left the potential's cell as it was.", "In our tests the cohesive energies of 22 transition metals missed by 0.4 eV per atom on average, and a compound carries its elements' errors in proportion.", "The formation energy is relative to fcc Ag, rhombohedral Sb and O₂ molecules.", "r²SCAN puts Cu's and Ag's filled d levels too high, so such a compound's gap is typically 0.8 to 1.5 eV too narrow, and can close.", "With spin–orbit coupling a gap in r²SCAN is usually too narrow, so it needn't be nearer the real one than the gap without."], "values": {"formation_energy_eV_per_atom": -1.151, "energy_above_hull_meV_per_atom": 0, "cohesive_energy_eV_per_atom": 3.94, "band_gap_eV": 0.95, "gap_is_direct": true, "least_direct_gap_eV": 0.95, "density_g_per_cm3": 6.78, "volume_Å3_per_atom": 13.6, "magnetic_order": "none", "formation_energy_with_spin_orbit_eV_per_atom": -1.14, "band_gap_with_spin_orbit_eV": 0.82, "least_direct_gap_with_spin_orbit_eV": 0.82, "dimensions_of_bonding": 3, "is_polar": false, "nearest_neighbours_Å": {"Sb–O": 1.97, "Ag–O": 2.56}, "neighbours": {"Ag": "6 O at 2.56 Å", "Sb": "6 O at 1.97 Å [SbO₆ octahedron, angles 85 to 95°]", "O": "2 Sb at 1.97 Å (134° apart) and 2 Ag at 2.56 Å"}, "shortest_distances_of_other_pairs_Å": {"Ag–Ag": 3.64, "Ag–Sb": 3.64, "Sb–Sb": 3.64}, "lowest_mixture_of_other_formulas": [{"formula": "AgSb5O13", "space_group": "Cmcm", "share_of_atoms": 0.543, "formation_energy_eV_per_atom": -1.372, "structure_is_by_analogy": true}, {"formula": "Ag3SbO4", "space_group": "P4_122", "share_of_atoms": 0.457, "formation_energy_eV_per_atom": -0.77, "structure_is_from": "the Materials Project"}], "energy_above_that_mixture_meV_per_atom": -54}, "measured": ["Measured at 298 K: a = 10.244 Å (Laurita et al., Inorganic Chemistry, 2013; COD 4336321). The relaxed volume is 1.2% larger. In the measured cell, the relaxed fractional coordinates put every atom within 0.01 Å of its measured place.", "The measured optical gap is 2.3 eV, at room temperature, by spectroscopic ellipsometry, on a polished pressed pellet, taken here to be of the form with space group Fd-3m (Oudah et al., Inorganic Chemistry, 2024).", "Measured: band gap 2.3 eV (powder, spectroscopic ellipsometry).", "Measured: volume 13.44 Å³/atom (298 K, diffraction)."], "structure": {"origin_choice": 2, "cell": {"a": 10.285}, "sites": [["Ag", "16c", 0, 0, 0], ["Sb", "16d", 0.5, 0.5, 0.5], ["O", "48f", 0.4257, 0.125, 0.125]], "relaxed_in": "r²SCAN", "before_relaxation": {"source": "a measured one from the Crystallography Open Database", "space_group": "Fd-3m", "origin_choice": 2, "cell": {"a": 10.244}, "sites": [["Ag", "16c", 0, 0, 0], ["Sb", "16d", 0.5, 0.5, 0.5], ["O", "48f", 0.426, 0.125, 0.125]]}}, "notes_on_the_results": {"notes": ["Through its 6 O, Ag shares edges with 6 Sb, and corners with 6 Ag (Ag–O–Ag 90°). Through its 6 O, Sb shares edges with 6 Ag, and corners with 6 Sb (Sb–O–Sb 134°).", "Another structure of this formula, one from OQMD in space group C2/m, lies 10 meV per atom above the crystal.", "The relaxed crystal is itself among the listed phases, one from the Materials Project, and the Materials Project or the COD lists a sample in its space group.", "No lower state came from starting with parallel or opposed spins.", "The band gap is direct, at Γ."]}, "run_times": {"relaxation_and_ground_state": ["Our DFT code, r²SCAN single point, 5 runs (20 atoms): from 5 s (4×4×4 k-mesh) to 12 s (6×6×6 k-mesh) on 4 vCPUs, summing to 41 s.", "Our DFT code, r²SCAN relaxation, 2 runs (20 atoms): 9 s (4×4×4 k-mesh, 6 steps) and 9 s (5×5×5 k-mesh, 2 steps) on 4 vCPUs.", "Our DFT code, r²SCAN single point with band energies (20 atoms, 5×5×5 k-mesh, bands at 32 k-points): 7 s on 16 vCPUs (AMD EPYC).", "Our DFT code, r²SCAN single point with band energies (20 atoms, 5×5×5 k-mesh, bands at 12 k-points): 10 s on 4 vCPUs (Intel Xeon 6975P-C).", "Our DFT code, r²SCAN+SOC single point with band energies (20 atoms, 4×4×4 k-mesh, bands at 6 k-points): 9 s on 16 vCPUs (AMD EPYC).", "Our DFT code, r²SCAN+SOC single point with band energies (20 atoms, 4×4×4 k-mesh, with a search for the band edges over many further k-points): 3 s on one H100 GPU.", "Together these used 8.9 vCPU-minutes and 3 s of an H100."]}}